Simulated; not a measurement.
{"formula": "ScPd2Sb", "space_group": "I4/mmm", "property": "band gap", "method": {"name": "HSE06, without phonons or spin–orbit coupling, but for the values that name the coupling", "program": "dft", "known_error": "In our tests HSE06 closed several narrow gaps, of up to 0.3 eV, and an optical one of 0.75 eV. A zero can also be false where the real crystal has a lower symmetry."}, "structure": {"cell": {"a": 4.313, "c": 7.613}, "sites": [["Sc", "2a", 0, 0, 0], ["Pd", "4d", 0, 0.5, 0.25], ["Sb", "2b", 0, 0, 0.5]], "relaxed_in": "r²SCAN", "starting_structure": "a calculated one from the Alexandria database"}, "values": {"band_gap_eV": 0.0, "band_gap_with_spin_orbit_eV": 0.0}, "ground_state": {"method": "r²SCAN", "program": "dft", "energy_above_hull_meV_per_atom": 91, "band_gap_eV": 0.0, "band_gap_with_spin_orbit_eV": 0.0, "magnetic_order": "none"}, "notes_on_the_results": {"notes": ["The valence and conduction bands overlap, by at least 0.58 eV.", "When HSE06 is made self-consistent with spin–orbit coupling, any gap is still under 0.05 eV."]}, "run_times": {"this_property": ["HSE06 single point with band energies (4 atoms, 245 k-points, bands at 7 k-points): 17 s on 16 vCPUs (Intel Xeon).", "HSE06+SOC single point with band energies (4 atoms, 245 k-points, bands at 2 k-points): 78 s on 16 vCPUs (AMD EPYC).", "Together these used 25 vCPU-minutes."]}}